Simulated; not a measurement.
{"formula": "VCr6Mn2", "space_group": "C2/m", "property": "orbital make-up of the electronic states", "method": {"name": "r²SCAN, with Löwdin's projections of the states", "program": "our DFT code", "known_error": "In our tests on 61 crystals, our DFT code and VASP agreed within 0.05 eV on a centre and 1 point on a share nine times in ten, but another choice of orbitals often changes a share by 10 to 60% of itself, and typically moves a centre by 0.1 eV, or by 0.3 for an early metal's d and 0.7 for a metal's p."}, "notes": ["Our DFT code projects the states on free atoms' orbitals, made orthogonal by Löwdin's method, and our own script averages over energy, so counts and shares are approximate.", "A shell's centre is the mean energy of the middle 80% of its filled states, over all its element's atoms, and its marks are the means around their 10% and 90% points. Its count includes its share of the bonds, so a formally empty shell has one too.", "Energies are from the Fermi level, and states are counted down to −12 eV, or −17 for V 3d and Cr 3d. A shell may have gaps between its marks, so its centre is a mean and needn't be a level. Weight in a distant band can pull a mark far out, and the centre too.", "Densities of states are of both spins, and are converged to about 5%, except beside narrow peaks and in dips. Those at the Fermi level are averaged over about 0.1 eV, so beside a steep edge they take in its tail.", "The rest of the states lies in shells that aren't named, such as most elements' outer s, or in no orbital, as between the atoms. Most metals' empty p shells aren't projected on, so their neighbours' counts and shares take in part of that weight.", "The remaining notes are on the crystal's structure and ground state.", "r²SCAN puts the magnetic metals Cr, Fe and Co too low in energy beside many of their compounds, so one that has been made can seem unstable, most of all where that element is among its competing phases.", "r²SCAN can give a metal moments that are too large, or that the real one lacks, and can choose the wrong order.", "r²SCAN's large moments on Cr made several metals' volumes over 5% too large in our tests."], "values": {"filled_shells": {"V 3d": {"electrons_per_atom": 4.0, "centre_eV": -1.74, "lower_mark_eV": -3.7, "upper_mark_eV": -0.5}, "Cr 3d": {"electrons_per_atom": 5.1, "centre_eV": -2.28, "lower_mark_eV": -3.8, "upper_mark_eV": -0.7}, "Mn 3d": {"electrons_per_atom": 5.7, "centre_eV": -2.68, "lower_mark_eV": -4.0, "upper_mark_eV": -0.8}}, "states_at_the_fermi_level_per_eV_per_atom": 0.62, "mean_states_per_eV_per_atom_in_ranges_from_the_fermi_level": {"−1.5 to 0 eV": 0.98, "−0.3 to 0 eV": 0.61, "0 to 0.3 eV": 0.58, "0 to 1.5 eV": 1.06}, "shares_at_the_fermi_level_percent": {"Cr 3d": 51, "Mn 3d": 18, "V 3d": 13, "the rest": 18}, "states_at_the_fermi_level_per_eV_per_atom_of_its_element": {"V 3d": 0.71, "Cr 3d": 0.48, "Mn 3d": 0.49}}, "structure": {"cell": {"a": 9.403, "b": 2.958, "c": 9.23, "beta": 112.69}, "sites": [["V", "2a", 0, 0, 0], ["Cr", "4i", 0.0027, 0, 0.6788], ["Cr", "4i", 0.3357, 0, 0.4574], ["Cr", "4i", 0.3352, 0, 0.1024], ["Mn", "4i", 0.3326, 0, 0.7699]], "relaxed_in": "r²SCAN", "starting_structure": "a calculated one from the Alexandria database"}, "ground_state": {"method": "r²SCAN", "program": "our DFT code", "energy_above_hull_meV_per_atom": 273, "magnetic_order": "antiferromagnetic"}, "notes_on_the_results": {"notes": ["Within 1.5 eV of the Fermi level the density of states, per eV and atom and averaged over about 0.1 eV, is highest (1.63) at the upper end of that range. Within 1.5 eV of the Fermi level it is lowest (0.53) at +0.10 eV."]}, "run_times": {"this_property": ["Our DFT code, r²SCAN single point with density of states (9 atoms, 13×13×13 k-mesh, 24×24×24 k-mesh for the density of states, spin-polarised): 13 min on 16 vCPUs (AMD EPYC)."]}}